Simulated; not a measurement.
{"formula": "CaGa2Se4", "space_group": "I422", "property": "self-trapping of a carrier as a small polaron", "of": {"carrier": "electron"}, "method": {"name": "r²SCAN+rVV10 supercell at one k-point, searched from several distortions in PBEsol, with the carrier's self-interaction avoided by taking its energy from an orbital of the distorted, neutral cell and its forces from a run with a twentieth of it, and corrected for the cell's size", "program": "VASP 6.6.1, with our DFT code for the permittivities, and pydefect 0.10.1 for the correction", "known_error": "In 34 cases in oxides and halides, of which only three were free holes, it agreed with measurement on whether a carrier traps itself."}, "notes": ["A starting distortion around a single atom was calculated for Ga, and for no other element.", "The remaining notes are on the crystal's structure and ground state.", "The gap in r²SCAN+rVV10 is typically 20 to 30% too narrow, by our tests."], "structure": {"cell": {"a": 7.487, "c": 6.196}, "sites": [["Ca", "2a", 0, 0, 0], ["Ga", "4c", 0, 0.5, 0], ["Se", "8j", 0.1749, 0.6749, 0.25]], "relaxed_in": "r²SCAN+rVV10", "starting_structure": "a calculated one from the Alexandria database"}, "values": {"trapping_energy_eV": 0.0}, "ground_state": {"method": "r²SCAN+rVV10", "program": "our DFT code", "energy_above_hull_meV_per_atom": 34, "magnetic_order": "none"}, "notes_on_the_results": {"notes": ["The supercell has 56 atoms, and its images lie 12.3 Å apart. In that cell, at one mean-value k-point, away from Γ, VASP relaxed two starting distortions with PBEsol, and then with r²SCAN+rVV10 the lowest that stayed localised. In r²SCAN+rVV10, at that k-point, the undistorted cell's lowest empty orbital is 53% on Ga and 46% on Se, counting only what lies within spheres about the atoms, which would miss much of it if it is s-like.", "No self-trapped electron was found. Held on a single Ga (one with 4 Se neighbours), it costs 0.36 eV more than a free electron at the conduction-band bottom, and is on the verge of spreading out. So the trapping energy is given as 0. A large polaron, wider than the cell, isn't ruled out.", "The remaining notes are on the crystal's structure and ground state.", "The crystal lies 34 meV per atom above another structure of this formula, a measured one (COD 1537523) in space group Fddd."]}, "run_times": {"this_property": ["Our DFT code, r²SCAN single point, 2 runs (7 atoms): 6 s (45 k-points) and 11 s (6×6×6 k-mesh) on 4 vCPUs (AMD EPYC).", "Our DFT code, r²SCAN single point with band energies, 3 runs (7 atoms, 45 k-points): from 8 s (bands at 21 k-points) to 14 s (bands at 61 k-points) on 4 vCPUs (AMD EPYC), summing to 31 s.", "Our DFT code, r²SCAN DFPT Γ-point phonons, permittivity and Born charges with their ground state (7 atoms, 5×5×5 k-mesh, further k-points of its own for the field's response): 53 s on 16 vCPUs (Intel Xeon).", "pydefect, finite-size charge corrections, 3 runs: 3 to 4 s each on 4 vCPUs (AMD EPYC), summing to 10 s."]}}